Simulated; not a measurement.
{"formula": "Li2SrI4", "space_group": "C2/m", "property": "refractive index and optical absorption", "method": {"name": "r²SCAN+rVV10 by independent particles, moved to HSE06's gap, without excitons, local fields, phonons or spin–orbit coupling", "program": "dft", "known_error": "In our tests on 54 crystals with direct gaps over 1.2 eV, it missed the refractive index measured below the gap by 3% on average, while Abbe numbers were about a quarter too high, and absorption near the edge was often only half the measured."}, "notes": ["If p, d or f levels of I form a band edge, spin–orbit coupling mixes them, which can brighten a weak or forbidden transition, though not one that parity forbids, and can shrink the spread between polarisations.", "The onsets rest on HSE06's gap, which is too narrow in such halides, and leave out excitons, which lower a real edge and so take back part of that error. In our tests on five, that gap lay from 1.5 eV under the measured edge of absorption to 0.3 above it.", "Coordinates of k are in the reciprocal axes of the conventional cell.", "The remaining notes are on the crystal's structure and ground state.", "The gap of a halide in r²SCAN+rVV10 is typically 25 to 35% too narrow, by our tests.", "With spin–orbit coupling a gap in r²SCAN+rVV10 is usually too narrow, so it needn't be nearer the real one than the gap without."], "caution": "Some of these results are doubtful; see the notes after them.", "structure": {"cell": {"a": 14.911, "b": 4.768, "c": 7.691, "beta": 103.32}, "sites": [["Li", "4i", 0.3173, 0, 0.4064], ["Sr", "2a", 0, 0, 0], ["I", "4i", 0.1292, 0, 0.411], ["I", "4i", 0.3696, 0, 0.0907]], "relaxed_in": "r²SCAN+rVV10", "starting_structure": "a calculated one from the Alexandria database"}, "values": {"refractive_index_at_long_wavelengths": 1.84, "electronic_permittivity": 3.4, "refractive_index_at_589_nm": 1.89, "refractive_index_at_589_nm_by_polarisation": {"at 26° from c": 1.88, "at 13° from a": 1.89, "along b": 1.9}, "birefringence_at_long_wavelengths": 0.022, "birefringence_at_589_nm": 0.024, "abbe_number": 26, "onset_of_direct_absorption_at_1_per_μm_eV": 5.21, "onset_above_band_gap_eV": 0.17, "onset_of_direct_absorption_at_10_per_μm_eV": 5.61, "direct_absorption_at_589_nm_per_μm": 0, "efficiency_of_an_ideal_solar_cell_0.5_μm_thick_by_direct_absorption_percent": 0.0}, "ground_state": {"method": "r²SCAN+rVV10", "program": "dft", "energy_above_hull_meV_per_atom": 26, "magnetic_order": "none"}, "notes_on_the_results": {"notes": ["Every transition is moved up by 0.45 eV, which makes the least direct gap 5.08 eV, as in HSE06. The band gap in HSE06 is 5.04 eV, and without phonons nothing is absorbed between the two.", "The transition across r²SCAN+rVV10's least direct gap, at the zone-boundary point k = (1, 0, 0), is forbidden or nearly so: its Kane energy 2|p|²/m is under 0.01 eV. The first transition at that point whose mean Kane energy is 1 eV or more lies 0.40 eV higher.", "Some polarisation reaches 1 per μm at 5.13 eV, and at 5.36 eV all of them do, a spread of 0.23 eV. The first polarisation lies at 33° from a and the last along b, 90° apart.", "Up to 12 eV, the mean ε₂, smoothed by 0.1 eV, has a peak of 6.4 at 7.8 eV.", "Spin–orbit coupling, which is left out, narrows the least direct gap by 0.28 eV, and may move the onsets by as much."]}, "run_times": {"this_property": ["HSE06 single point with band energies (7 atoms, 25 k-points, bands at 7 k-points): 7 s on 16 vCPUs (AMD EPYC).", "r²SCAN+rVV10 single point with independent-particle optics (7 atoms, 72 k-points, 36-point k-mesh for the optics, 93 bands, k·p interpolation between the k-points): 83 s on 4 vCPUs (Intel Xeon).", "r²SCAN+rVV10 single point with independent-particle optics (7 atoms, 72 k-points, 1 k-point for the optics, 30 empty bands): 34 s on 4 vCPUs (Intel Xeon).", "Together these used 9.7 vCPU-minutes."]}}